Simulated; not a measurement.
{"formula": "NaY2BiO6", "space_group": "R3", "property": "effective masses", "method": {"name": "r²SCAN without spin–orbit coupling or phonons, as the bare bands' conductivity masses, averaged over each edge's carriers at 300 K", "program": "The DFT code and BoltzTraP2 26.3.1", "known_error": "We have no test on bands as narrow as its holes', whose masses depend strongly on the functional, and whose real carriers often hop as small polarons, while in our tests the electrons' masses of 12 semiconductors were 8% off HSE06's."}, "notes": ["A carrier's mass is the harmonic mean over directions.", "The distance to the next band is the least at one k-point, among the states within 0.1 eV of the edge.", "Spin–orbit coupling on its heavy atoms can change the masses markedly.", "Coordinates of k are in the reciprocal axes of the conventional cell.", "The remaining notes are on the crystal's structure and ground state.", "The gap in r²SCAN is typically 20 to 30% too narrow, by our tests."], "values": {"electron_mass_mₑ": 0.79, "electron_masses_by_direction_mₑ": {"in the ab plane": 0.83, "along c": 0.72}, "electron_density_of_states_mass_mₑ": 0.75, "effective_density_of_conduction_states_at_300_K_per_cm3": 1.6e+19, "conduction_bottom_at": "Γ", "distance_to_the_next_conduction_band_eV": 4.1, "hole_mass_mₑ": 16, "hole_masses_by_direction_mₑ": {"in the ab plane": 16, "along c": 15}, "hole_density_of_states_mass_mₑ": 27, "effective_density_of_valence_states_at_300_K_per_cm3": 3.6e+21, "valence_top_at": "zone-boundary point k = (0.5, 0, 0.5)", "distance_to_the_next_valence_band_eV": 0.01}, "structure": {"cell": {"a": 5.729, "c": 15.207}, "sites": [["Na", "3a", 0, 0, 0], ["Y", "3a", 0, 0, 0.2203], ["Y", "3a", 0, 0, 0.7239], ["Bi", "3a", 0, 0, 0.5175], ["O", "9b", 0.0034, 0.3609, 0.7862], ["O", "9b", 0.0644, 0.6844, 0.2782]], "relaxed_in": "r²SCAN", "starting_structure": "a calculated one from the Alexandria database"}, "ground_state": {"method": "r²SCAN", "program": "dft", "energy_above_hull_meV_per_atom": 62, "magnetic_order": "none"}, "run_times": {"this_property": ["r²SCAN single point with band energies, 2 runs (10 atoms, 4×4×4 k-mesh): 15 s (bands at 60 k-points) and 19 s (bands at 72 k-points) on 4 vCPUs (Intel Xeon).", "r²SCAN single point with band energies, 3 runs (10 atoms, 4×4×4 k-mesh): from 13 s (bands at 301 k-points) to 24 s (bands at 320 k-points) on 16 vCPUs (Intel Xeon), summing to 54 s.", "BoltzTraP2, band interpolation and Boltzmann transport (10 atoms, 7 bands, 393 irreducible k-points): 7 s on 4 vCPUs (Intel Xeon).", "Together these used 17 vCPU-minutes."]}}